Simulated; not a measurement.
{"formula": "EuScSi2O7", "space_group": "C2", "property": "effective masses", "method": {"name": "r²SCAN without spin–orbit coupling or phonons, as the bare bands' conductivity masses, averaged over each edge's carriers at 300 K", "program": "The DFT code and BoltzTraP2 26.3.1"}, "notes": ["A carrier's mass is the harmonic mean over directions.", "The distance to the next band is the least at one k-point, among the states within 0.1 eV of the edge.", "A density-of-states mass is that of one band with both spins which would hold as many carriers.", "Spin–orbit coupling on its heavy atoms can change the masses markedly.", "The moments are held in their order, which a real crystal may have lost at 300 K. Another order, even of nearly the same energy, can halve or double a heavy mass.", "Values are capped at 50 mₑ. A heavier mass is only rough, and the interpolation's noise can make it far too light.", "Coordinates of k are in the reciprocal axes of the conventional cell.", "The remaining notes are on the crystal's structure and ground state.", "r²SCAN puts Eu's filled 4f levels too high, which narrows the gap of a compound of divalent Eu or closes it, and its volume can be 5% too small. It also binds trivalent Eu too weakly, by about 0.6 eV for each Eu atom beyond its usual error, in our test against measurement.", "Beside the open 4f shell of trivalent Ce, Eu or Yb, the gap in r²SCAN usually opens at the 4f levels, and was 4 to 8 times too narrow in our tests on five oxides.", "r²SCAN can choose the wrong magnetic order, or give one to a crystal that really has none."], "caution": "Some of these results are doubtful; see the notes after them.", "structure": {"cell": {"a": 6.797, "b": 8.773, "c": 4.661, "beta": 101.4}, "sites": [["Eu", "2a", 0, 0, 0], ["Sc", "2a", 0, 0.6098, 0], ["Si", "4c", 0.2166, 0.2927, 0.4148], ["O", "2b", 0, 0.2475, 0.5], ["O", "4c", 0.1209, 0.7967, 0.28], ["O", "4c", 0.2058, 0.4515, 0.2315], ["O", "4c", 0.2394, 0.6503, 0.788]], "relaxed_in": "r²SCAN", "starting_structure": "a calculated one from the Alexandria database"}, "values": {"electron_mass_mₑ": 13, "electron_masses_by_direction_mₑ": {"at 26° from [101]": 7.9, "along b": 11, "at 4° from [10−1]": "over 50"}, "electron_density_of_states_mass_mₑ": 10, "effective_density_of_conduction_states_at_300_K_per_cm3": 8.1e+20, "conduction_bottom_at": "near k = (0.26, 0, 0.37)", "distance_to_the_next_conduction_band_of_its_spin_eV": 4.27, "distance_to_the_conduction_bottom_of_the_other_spin_eV": 3.85, "hole_mass_mₑ": 5.3, "hole_masses_by_direction_mₑ": {"along b": 3.7, "at 10° from [101]": 4.1, "at 12° from [10−1]": 19}, "hole_density_of_states_mass_mₑ": 5.3, "effective_density_of_valence_states_at_300_K_per_cm3": 3.1e+20, "valence_top_at": "near k = (0.3, 0, −0.19)", "distance_to_the_next_valence_band_of_its_spin_eV": 0.06, "distance_to_the_valence_top_of_the_other_spin_eV": 0.4}, "ground_state": {"method": "r²SCAN", "program": "dft", "energy_above_hull_meV_per_atom": 8, "magnetic_order": "ferromagnetic", "kind_of_order_is_decided_in_this_method": false}, "notes_on_the_results": {"notes": ["Electrons, whose edge lies at a point near k = (0.26, 0, 0.37): 7.87 mₑ at 26° from [101], 11.2 along b and 110 at 4° from [10−1], with a harmonic mean of 13.3. Their density-of-states mass, that of one band with both spins which would hold as many carriers as all their valleys do, is 10.2 mₑ. At the edge's own wavevector, the next band of its spin lies 4.80 eV higher. Among the states within 0.1 eV of the edge, that vertical distance falls to about 4.27 eV. The other spin's edge lies about 3.85 eV higher.", "HSE06 puts the conduction bottom at zone-boundary point k = (0, 0, 0.5), so the electrons' masses may differ from these.", "HSE06 puts the valence top at zone-boundary point k = (0, 0, 0.5), so the holes' masses may differ from these.", "The gap of these bands, 0.58 eV, is well under HSE06's, 3.45, so their edges may be other states than the real ones, or have other shapes.", "The remaining notes are on the crystal's structure and ground state.", "Its Eu has a moment of about 6 μB, which marks it as trivalent, or nearly so. The real trivalent ion has no moment in its ground state, since its orbital moment, which is left out here, cancels its spin. r²SCAN also puts its one empty majority-spin 4f level at or just above the Fermi level, which closes any real gap or makes it far too narrow.", "The magnetic order is undecided, since the lowest states are too close to rank with confidence."], "on_the_method": {"known_error": "We have no test on magnets or on bands as narrow as its electrons' and holes', whose masses depend strongly on the functional, and whose real carriers often hop as small polarons."}}, "run_times": {"this_property": ["r²SCAN single point with band energies, 5 runs (11 atoms, 288 k-points, spin-polarised): from 22 s (bands at 2 k-points) to 58 s (bands at 320 k-points) on 16 vCPUs (Intel Xeon), summing to 3.4 min.", "BoltzTraP2, band interpolation and Boltzmann transport (11 atoms, 5 bands, 374 irreducible k-points): 5 s on 4 vCPUs (Intel Xeon).", "Together these used 54 vCPU-minutes."]}}